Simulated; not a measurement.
{"formula": "Sr8Bi5As", "space_group": "I-4", "property": "plasma frequency and Fermi velocity", "method": {"name": "r²SCAN+rVV10", "program": "The DFT code and BoltzTraP2 26.3.1", "known_error": "In our tests on 28 metals, its plasma frequencies missed the measured ones by 13% in the median and were mostly too high, most of all in the magnets Fe and FeSn, at 1.7 and 2.6 times the measured."}, "notes": ["BoltzTraP2 interpolated the bands from 186 irreducible k-points. The sums over the Fermi surface are at 300 K, without spin–orbit coupling. The plasma frequency is Drude's, unscreened. All electrons are taken to have one mean free path λ, which isn't calculated. Correlations that make electrons heavier are left out."], "caution": "The crystal's structure or ground state is in some doubt; see the notes after the results.", "values": {"plasma_frequency_eV": 1.69, "rms_fermi_velocity_1e5_m_per_s": 2.18, "resistivity_times_mean_free_path_1e-16_ohm_m2": 43.1, "lowest_plasma_frequency_eV": 1.64, "highest_plasma_frequency_eV": 1.71, "resistivity_times_mean_free_path_along_best_axis_1e-16_ohm_m2": 40.9, "resistivity_times_mean_free_path_along_worst_axis_1e-16_ohm_m2": 48.4}, "structure": {"cell": {"a": 9.964, "c": 10.049}, "sites": [["Sr", "8g", 0.0696, 0.1912, 0.3018], ["Sr", "8g", 0.073, 0.3275, 0.9555], ["Bi", "2a", 0, 0, 0], ["Bi", "8g", 0.1223, 0.2512, 0.6289], ["As", "2c", 0, 0.5, 0.25]], "relaxed_in": "r²SCAN+rVV10", "starting_structure": "a calculated one from the Alexandria database"}, "ground_state": {"method": "r²SCAN+rVV10", "program": "dft", "energy_above_hull_meV_per_atom": 35, "magnetic_order": "none"}, "notes_on_the_results": {"notes": ["The plasma frequency is 1.71 eV in the ab plane and 1.64 along c, with a root mean square of 1.69. On their own k-mesh, these sums have 0.82 states per eV and atom at the Fermi level.", "The resistivity times λ is 40.9 × 10⁻¹⁶ Ω m² in the ab plane and 48.4 along c, with a harmonic mean of 43.1.", "The remaining notes are on the crystal's structure and ground state.", "The ground state's Fermi level lies about 0.6 eV below a gap of about 1.3 eV, with 2 holes between them for every 14 atoms.", "Spin–orbit coupling takes the ground state's density of states at the Fermi level from 0.75 to 0.37 per eV per atom. So large a change may come from a sharp peak, and is then unreliable."]}, "run_times": {"this_property": ["r²SCAN+rVV10 single point with band energies, 5 runs (14 atoms, 96 k-points): from 18 s (bands at 32 k-points) to 73 s (bands at 320 k-points) on 16 vCPUs (AMD EPYC), summing to 3.8 min.", "BoltzTraP2, band interpolation and Boltzmann transport, 3 runs (14 atoms, 6 bands): from 2 s (32 irreducible k-points) to 2 s (186 irreducible k-points) on 4 vCPUs (Intel Xeon), summing to 6 s.", "Together these used 62 vCPU-minutes."]}}